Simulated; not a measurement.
{"formula": "CoIr2Pd", "space_group": "R-3m", "property": "optical response and colour of a metal", "method": {"name": "r²SCAN", "program": "dft", "known_error": "In our tests on 21 metals, its reflectance near 633 nm missed the measured one by 4 percentage points in the median, but by 19 to 28 in copper, TiN and AuAl₂, and in an earlier test by 38 in VN."}, "notes": ["The spectrum is that of independent particles, without local fields or spin–orbit coupling. The free electrons' damping isn't calculated, but taken as 0.1 eV. The transitions between bands are smeared by 0.1 eV, and their lifetimes, which would smooth peaks and dips, are left out.", "A reflectance is a flat surface's at normal incidence, and the colour is that of its mirror reflection in daylight. They and ε are means over polarisations. The film is free-standing and has that mean ε, and the sunlight is AM1.5G. The sphere is far smaller than the wavelength, and a value for a range is a mean over photon energy.", "These are the figures of the magnetic order that is given, and can change much with that order. The plasma energy and colour can be far off if the moments are false.", "The lowest plasmon is taken as the first energy at which ε₁ rises through zero with an ε₂ under 2, or under 5 if that zero is sharp.", "The remaining notes are on the crystal's structure and ground state.", "r²SCAN puts the magnetic metals Cr, Fe and Co too low in energy beside many of their compounds, so one that has been made can seem unstable, most of all where that element is among its competing phases.", "r²SCAN can give a metal moments that are too large, or that the real one lacks, and can choose the wrong order."], "structure": {"cell": {"a": 2.693, "c": 26.155}, "sites": [["Co", "3a", 0, 0, 0], ["Ir", "6c", 0, 0, 0.2551], ["Pd", "3b", 0, 0, 0.5]], "relaxed_in": "r²SCAN", "starting_structure": "a calculated one from the Alexandria database"}, "values": {"unscreened_plasma_energy_of_free_electrons_eV": 6.09, "least_unscreened_plasma_energy_over_polarisations_eV": 3.75, "polarisation_of_plasmon_and_onset": "across c", "lowest_plasmon_eV": null, "interband_onset_eV": null, "reflectance_percent": {"450 nm": 69, "550 nm": 74, "633 nm": 78, "650 nm": 78}, "permittivity_at_633_nm": {"ε1": -27, "ε2": 27}, "interband_ε2": {"0.5 eV": 169, "0.75 eV": 117, "1 eV": 72, "1.25 eV": 57, "1.5 eV": 45, "2 eV": 25, "3 eV": 14, "5 eV": 5.5}, "plasmonic_quality_−ε1/ε2_at_633_nm": 0.99, "colour_CIELAB": {"L*": 89, "a*": 2, "b*": 4, "C*": 4}, "sunlight_absorbed_by_an_opaque_piece_percent": 22, "daylight_through_a_10_nm_film_percent": 15, "width_of_hyperbolic_range_eV": 0.0, "absorption_of_a_small_sphere_in_water_um2_per_um3": {"400 to 700 nm": 10, "700 to 1350 nm": 1.9}, "mean_interband_ε2_from_800_to_2500_nm": 85}, "ground_state": {"method": "r²SCAN", "program": "dft", "energy_above_hull_meV_per_atom": 71, "magnetic_order": "antiferromagnetic"}, "notes_on_the_results": {"notes": ["The free electrons' plasma energy is 6.09 eV (7.0 across c and 3.7 along c). The plasmon is given for light polarised across c, where the crystal conducts best. That polarisation's ε₁ first rises through zero at 7.93 eV, but with an ε₂ of 3.5 that is too damped to count as a plasmon. With such a loss a zero counts only if its width is under a fifth of its energy, and this one's width is 4.99 eV. That polarisation has no plasmon up to 24 eV.", "For light polarised across c, the ε₂ of the transitions between bands is already over 1 at 0.3 eV, the lowest energy that is looked at, so no onset is given.", "The absorption of a small sphere of it in water has no strong, clear peak between 0.5 and 5 eV, but rises to 91 μm² per μm³ by 5 eV. The sphere's plasmon needs ε₁ near −3.5 and a small ε₂.", "From 7.66 eV to 7.92 eV, ε₁ is negative for one polarisation and positive for another. But to count as hyperbolic it has to be larger in size than ε₂ in both, and no such range is 0.05 eV wide. Within that stretch it comes nearest at 7.74 eV, where ε is −0.12 + 3.5i across c and 0.11 + 3.1i along c."]}, "run_times": {"this_property": ["r²SCAN single point with independent-particle optics (8 atoms, 2,700 k-points, 149 bands, k·p interpolation between the k-points, spin-polarised): 3.2 min on 16 vCPUs (AMD EPYC)."]}}